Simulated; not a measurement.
{"formula": "TiCo4Si2", "space_group": "P4_2/mnm", "property": "relaxed structure and formation energy", "method": {"name": "r²SCAN", "program": "dft", "known_error": "On magnetic metals in our tests, it missed measured formation enthalpies by 0.08 eV per atom and volumes by 2% on average. Its competing phases and elements may have used any of our builds. Put on one zero, their energies agreed within 0.13 meV per atom in nine of ten, but about one magnetic run in fifty ended in another state."}, "notes": ["A learned potential took the relaxation's first steps, and DFT finished it. No distortion of lower symmetry was looked for, except any that an order of spins or orbitals brings, so the crystal may be unstable against one.", "The hull is built from a list of measured and predicted phases of these elements, in the same method. Most of those were relaxed by a learned potential and then loosely by DFT, which in a few left the potential's cell as it was.", "In our tests the cohesive energies of 22 transition metals missed by 0.4 eV per atom on average, and a compound carries its elements' errors in proportion.", "The states at the Fermi level are averaged over about 0.1 eV.", "The formation energy is relative to ω-Ti (lower in r²SCAN than its usual form), ferromagnetic fcc Co (lower in r²SCAN than its usual form) and diamond Si.", "Our list of phases has no other structure of this formula, so none was compared.", "r²SCAN puts the magnetic metals Cr, Fe and Co too low in energy beside many of their compounds, so one that has been made can seem unstable, most of all where that element is among its competing phases. In our tests, the formation energies of CoSb, Co₂P, Zr₂Co, HfCo₂, FeGe, FeSi and Cr₃Si lay about 0.1 to 0.2 eV per atom above measured ones, but those of Pt's alloys with Cr or Fe (CrPt₃, FePt, FePt₃ and Fe₃Pt) lay about as far below.", "r²SCAN can give a metal moments that are too large, or that the real one lacks, and can choose the wrong order."], "structure": {"cell": {"a": 6.702, "c": 3.759}, "sites": [["Ti", "2a", 0, 0, 0], ["Co", "8i", 0.1506, 0.5968, 0], ["Si", "4f", 0.2872, 0.2872, 0]], "relaxed_in": "r²SCAN", "before_relaxation": {"source": "a guess, made by putting other elements into a structure that a learned potential had relaxed, and scaling its cell", "space_group": "P4_2/mnm", "cell": {"a": 6.779, "c": 3.666}, "sites": [["Ti", "2a", 0, 0, 0], ["Co", "8i", 0.149, 0.5888, 0], ["Si", "4f", 0.2836, 0.2836, 0]]}}, "values": {"formation_energy_eV_per_atom": -0.384, "energy_above_hull_meV_per_atom": 145, "cohesive_energy_eV_per_atom": 5.09, "band_gap_eV": 0.0, "states_at_fermi_level_per_eV_per_atom": 0.72, "unenhanced_sommerfeld_coefficient_mJ_per_K2_per_mol_of_atoms": 1.7, "density_g_per_cm3": 6.68, "volume_Å3_per_atom": 12.06, "magnetic_order": "ferromagnetic", "kind_of_order_is_decided_in_this_method": true, "net_moment_μB_per_formula_unit": 6.14, "dimensions_of_bonding": 3, "is_polar": false, "nearest_neighbours_Å": {"Co–Si": 2.27, "Ti–Si": 2.72}, "neighbours": {"Ti": "6 Si (2 at 2.72 and 4 at 2.76 Å) and 12 Co (4 at 2.88 and 8 at 3.07 Å)", "Co": "3 Si (1 at 2.27 and 2 at 2.31 Å), 6 Co (1 at 2.39, 1 at 2.40 and 4 at 2.53 Å) and 3 Ti (1 at 2.88 and 2 at 3.07 Å) [1 more Si at 3.04 Å]", "Si": "6 Co (2 at 2.27 and 4 at 2.31 Å) and 3 Ti (1 at 2.72 and 2 at 2.76 Å)"}, "shortest_distances_of_other_pairs_Å": {"Ti–Ti": 3.76, "Si–Si": 3.76}, "lowest_mixture_of_other_formulas": [{"formula": "Co2TiSi", "space_group": "Fm-3m", "share_of_atoms": 0.571, "formation_energy_eV_per_atom": -0.685, "structure_is_from": "the Materials Project"}, {"formula": "Co3Si", "space_group": "Fm-3m", "share_of_atoms": 0.286, "formation_energy_eV_per_atom": -0.24, "structure_is_by_analogy": true}, {"formula": "CoSi", "space_group": "P2_13", "share_of_atoms": 0.143, "formation_energy_eV_per_atom": -0.479, "structure_is_from": "the Materials Project"}], "energy_above_that_mixture_meV_per_atom": 145}, "run_times": {"relaxation_and_ground_state": ["The learned potential PET-OMat, first guess at the structure, which DFT may not use (14 atoms): 10 s on 4 vCPUs (AMD EPYC).", "r²SCAN single point, 6 runs (14 atoms): from 11 s (72 k-points, spin-polarised) to 22 s (252 k-points, spin-polarised, light settings) on 4 vCPUs (AMD EPYC), summing to 1.7 min.", "r²SCAN single point, 18 runs (spin-polarised): from 7 s (14 atoms, 252 k-points, light settings) to 72 s (56 atoms, 75 k-points, light settings) on 16 vCPUs (AMD EPYC), summing to 7.7 min.", "r²SCAN relaxation, 7 runs: from 9 s (14 atoms, 216 k-points, 6 steps) to 8.1 min (56 atoms, 75 k-points, spin-polarised, 11 steps) on 16 vCPUs (AMD EPYC), summing to 18 min.", "r²SCAN single point (14 atoms, 252 k-points, spin-polarised, light settings): 4.0 min on 16 vCPUs (AMD EPYC).", "r²SCAN relaxation, 2 runs (28 atoms, 108 k-points, spin-polarised, 10 steps): 6.5 to 6.7 min each on 16 vCPUs (AMD EPYC).", "r²SCAN single point with band energies (14 atoms, 504 k-points, bands at 148 k-points, spin-polarised): 27 s on 16 vCPUs (AMD EPYC).", "Together these used 12 vCPU-hours."]}}